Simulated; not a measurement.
{"formula": "Ag8InSn2", "space_group": "C2/m", "property": "electric field gradients and quadrupole couplings", "method": {"name": "r²SCAN", "program": "dft", "known_error": "In our tests on 74 crystals, 83 quadrupole couplings of various elements lay typically 10% from the measured ones, and within 25% four times in five, though small ones can be far off."}, "notes": ["The gradients are for atoms at rest. Vzz is the tensor's principal value of largest size. A coupling is the size of eQVzz/h, for the isotope's tabulated quadrupole moment Q (Stone, IAEA, INDC(NDS)-0833, 2021). A site's number counts its element's sites in the structure's order.", "Spin–orbit coupling is left out, which can move the gradients at and beside In and Sn. In our tests it moved some heavy elements' by next to nothing, and Bi's in Bi₂Se₃ by over half.", "The remaining notes are on the crystal's structure and ground state.", "r²SCAN puts grey tin, the reference for Sn, about 0.1 eV per atom too far below white tin, the metal (against the real difference in Mehl et al., arXiv:2010.07168). So a metal's formation energy can be about 0.1 eV too high for each Sn atom, as our fit to measured intermetallics also finds, with a wide scatter. That changes its energy above the hull only where elemental Sn is a competing phase."], "caution": "Some of these results are doubtful; see the notes after them.", "values": {"sites": {"Ag1": {"Vzz_1e21_V_per_m2": -4.11, "asymmetry": 0.58}, "Ag2": {"Vzz_1e21_V_per_m2": -3.82, "asymmetry": 0.36}, "Ag3": {"Vzz_1e21_V_per_m2": 4.47, "asymmetry": 0.67}, "In": {"Vzz_1e21_V_per_m2": 16.9, "asymmetry": 0.87, "Vzz_axis": "at 61° to its shortest bond (to Ag)", "isotope": "115In", "quadrupole_coupling_size_MHz": 315, "highest_NQR_line_MHz": 49.2}, "Sn": {"Vzz_1e21_V_per_m2": 19.3, "asymmetry": 0.16}}}, "structure": {"cell": {"a": 7.131, "b": 13.06, "c": 5.214, "beta": 113.8}, "sites": [["Ag", "4g", 0, 0.2226, 0], ["Ag", "4i", 0.4257, 0, 0.2143], ["Ag", "8j", 0.2089, 0.1113, 0.7066], ["In", "2a", 0, 0, 0], ["Sn", "4h", 0, 0.3028, 0.5]], "relaxed_in": "r²SCAN", "starting_structure": "a calculated one from the Alexandria database"}, "ground_state": {"method": "r²SCAN", "program": "dft", "energy_above_hull_meV_per_atom": 118, "magnetic_order": "none"}, "notes_on_the_results": {"notes": ["By Löwdin's projections, In's p orbital along the axis of Vzz holds 0.72 electrons, and the two across it 0.94 each on average. These counts move charge from anions to cations, so they compare only between sites with like neighbours, and to about 0.03 electron. In our tests such counts followed large changes of a gradient, but not always those of about 10%.", "At Ag1, Ag2, Ag3 and Sn, a coarser mesh of k-points may change the gradient by up to a quarter, or by 0.04 × 10²¹ V/m² where it is small.", "Where the asymmetry is near 1, Vzz's sign and axis say little."]}, "run_times": {"this_property": ["r²SCAN single point with electric field gradients, 2 runs (11 atoms): 12 s (420 k-points) and 17 s (840 k-points) on 16 vCPUs (AMD EPYC).", "r²SCAN single point (11 atoms, 420 k-points): 30 s on 16 vCPUs (Intel Xeon).", "Together these used 16 vCPU-minutes."]}}